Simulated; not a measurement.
{"formula": "La2Si3O9", "space_group": "C2/m", "property": "electronic permittivity and Born charges", "method": {"name": "HSE06 perturbation theory, with the ions held, on the structure from r²SCAN", "program": "dft", "known_error": "In our tests of HSE06 on 19 crystals without moments, the electronic permittivity was typically 2% from the measured one, and at worst 35% too low."}, "notes": ["The indices and the reflectance, at normal incidence, hold well below the gap and above the vibrations, and the polarisability is by Clausius and Mossotti's relation. A single permittivity is a mean over directions, and the single index and the reflectance follow from the mean electronic permittivity. The principal indices are listed lowest first, and the birefringence is their spread.", "Tensors have x along a and y in the plane of a and b, and a Born tensor is that of the atom at its site's listed position, with a row for each direction of the field. An element's sites are numbered in the structure's order.", "The structure's stability wasn't tested in HSE06.", "The remaining notes are on the crystal's structure and ground state.", "The gap in r²SCAN is typically 20 to 30% too narrow, by our tests."], "caution": "The crystal's structure or ground state is in some doubt; see the notes after the results.", "values": {"electronic_permittivity": 3.53, "refractive_index": 1.88, "principal_refractive_indices": [1.846, 1.881, 1.908], "birefringence": 0.062, "reflectance_below_the_gap": 0.093, "electronic_polarisability_Å3_per_formula_unit": 17.2, "electronic_permittivity_tensor": [[3.62, 0, -0.07], [0, 3.54, 0], [-0.07, 0, 3.43]], "born_charges_e": [{"site": "La1", "mean": 4.12, "tensor": [[4.39, 0, -0.31], [0, 3.88, 0], [-0.3, 0, 4.1]]}, {"site": "La2", "mean": 4.22, "tensor": [[4.47, 0, -0.37], [0, 4.07, 0], [-0.38, 0, 4.13]]}, {"site": "Si1", "mean": 3.88, "tensor": [[4.08, 0, 0.04], [0, 4.18, 0], [0.07, 0, 3.38]]}, {"site": "Si2", "mean": 3.25, "tensor": [[3.32, 0, 0], [0, 3.16, 0], [-0.1, 0, 3.26]]}, {"site": "Si3", "mean": 3.73, "tensor": [[4.01, 0, -0.01], [0, 3.93, 0], [0.11, 0, 3.25]]}, {"site": "O1", "mean": -2.14, "tensor": [[-2.54, 0, -0.11], [0, -2.32, 0], [0, 0, -1.55]]}, {"site": "O2", "mean": -1.99, "tensor": [[-2.0, 0, 0.13], [0, -2.11, 0], [0.08, 0, -1.86]]}, {"site": "O3", "mean": -2.1, "tensor": [[-2.12, 0, -0.27], [0, -1.86, 0], [-0.29, 0, -2.31]]}, {"site": "O4", "mean": -2.09, "tensor": [[-2.36, 0, 0.76], [0, -1.62, 0], [0.78, 0, -2.3]]}, {"site": "O5", "mean": -2.12, "tensor": [[-1.46, 0, -0.03], [0, -2.08, 0], [-0.01, 0, -2.83]]}, {"site": "O6", "mean": -2.09, "tensor": [[-2.44, -0.35, -0.07], [-0.34, -2.09, -0.14], [-0.08, -0.13, -1.75]]}, {"site": "O7", "mean": -2.29, "tensor": [[-2.45, 0.28, 0.16], [0.26, -2.52, 0.1], [0.1, 0.11, -1.88]]}]}, "structure": {"cell": {"a": 16.622, "b": 5.489, "c": 7.393, "beta": 111.34}, "sites": [["La", "4i", 0.1135, 0, 0.7141], ["La", "4i", 0.2102, 0, 0.3297], ["Si", "4g", 0, 0.2367, 0], ["Si", "4i", 0.3314, 0, 0.9566], ["Si", "4i", 0.4316, 0, 0.5732], ["O", "4h", 0, 0.2976, 0.5], ["O", "4i", 0.0222, 0, 0.1703], ["O", "4i", 0.2635, 0, 0.7374], ["O", "4i", 0.2877, 0, 0.1154], ["O", "4i", 0.4762, 0, 0.8238], ["O", "8j", 0.1083, 0.254, 0.0135], ["O", "8j", 0.1436, 0.2792, 0.4876]], "relaxed_in": "r²SCAN", "starting_structure": "a calculated one from the Alexandria database"}, "ground_state": {"method": "r²SCAN", "program": "dft", "energy_above_hull_meV_per_atom": 72, "magnetic_order": "none"}, "notes_on_the_results": {"notes": ["The remaining notes are on the crystal's structure and ground state.", "Another structure of this formula, one from the Materials Project in space group P6_3/m, lies 29 meV per atom below the crystal."]}, "run_times": {"this_property": ["HSE06 single point (28 atoms, 9 k-points): 12 s on 16 vCPUs (AMD EPYC).", "HSE06 DFPT permittivity and Born charges with their ground state (28 atoms, 9 k-points, further k-points of its own for the field's response): 74 s on 16 vCPUs (AMD EPYC).", "Together these used 23 vCPU-minutes."]}}